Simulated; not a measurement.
{"formula": "Zn(N3)2", "space_group": "P2_1/c", "property": "point defect", "of": {"defect": "C on N's site", "site": ["N", "4e", 0.4065, 0.5677, 0.8233]}, "method": {"name": "HSE06 supercell at one k-point, with the atoms held where r²SCAN+rVV10 left them after a search in PBEsol, and corrected for its size", "program": "VASP 6.6.1, with our DFT code for the band gap and the permittivities, and pydefect 0.10.1 for the correction", "known_error": "Only two deep acceptors' levels were checked, which were 0.06 and 0.13 eV deeper than measured."}, "notes": ["Only the nearest neighbours are listed, so longer bonds may be left out.", "The remaining notes are on the crystal's structure and ground state.", "r²SCAN makes azides too stable beside N₂. So an azide can seem stable though the real one would release energy by giving off N₂.", "The gap in r²SCAN+rVV10 is typically 20 to 30% too narrow, by our tests."], "caution": "Some of these results are doubtful; see the notes after them.", "values": {"host_band_gap_eV": 4.91, "stable_charges": [0, -1], "transition_levels": [{"charges": "0/-1", "above_valence_band_eV": 1.54, "below_conduction_band_eV": 3.37}]}, "structure": {"cell": {"a": 3.433, "b": 16.053, "c": 7.275, "beta": 111.31}, "sites": [["Zn", "4e", 0.0558, 0.0847, 0.1026], ["N", "4e", 0.1604, 0.5378, 0.6741], ["N", "4e", 0.1965, 0.74, 0.6392], ["N", "4e", 0.2962, 0.7016, 0.2324], ["N", "4e", 0.3633, 0.0961, 0.5355], ["N", "4e", 0.3938, 0.6386, 0.3318], ["N", "4e", 0.4065, 0.5677, 0.8233]], "relaxed_in": "r²SCAN+rVV10", "starting_structure": "a calculated one from the Materials Project"}, "ground_state": {"method": "r²SCAN+rVV10", "program": "our DFT code", "energy_above_hull_meV_per_atom": 405, "magnetic_order": "none"}, "notes_on_the_results": {"notes": ["Charges from +1 to −1 were calculated, in a supercell of 112 atoms whose images lie 9.1 Å apart. There, at one mean-value k-point, away from Γ, VASP relaxed nine defect structures with PBEsol, and then, with r²SCAN+rVV10, the best at each charge that the defect held. A relaxation stops, often at its first step in the second functional, once it is predicted to gain under 4 meV more in the first or 8 meV in the second, and that gain is counted. One that runs out of steps may have up to 50 meV left. The size correction (after Kumagai and Oba) uses a static permittivity of 3.7 to 7.2 by axis. Of three sites it is on the one that is lowest at a charge of −1, by 1.68 and 2.12 eV in PBEsol. Its other charges were started only there, and on another site its levels may differ. Of the six sites that N has, only three were calculated.", "VASP then ran HSE06 on two of the defect's structures and on the perfect cell, with the atoms held. Those are the states that were stable in r²SCAN or might become so, and the hybrid hasn't tested any other charge. The valence-band top is the perfect cell's highest level, moved by r²SCAN's step from its k-point to the true top, and the gap of 4.9 eV is HSE06's by our DFT code.", "As the Fermi level rises through the gap, the defect's charge goes from 0 to −1. (0/−1) lies 1.54 eV above the valence-band top and 3.37 eV below the conduction-band bottom. No positive state was found to be stable in the gap.", "Counting from the valence-band top, the study from r²SCAN+rVV10's energies, in the same gap, has (0/−1) at 1.51 eV.", "At a charge of −1, it has 2 N at 1.19 to 1.26 Å, where N had 2 N at 1.14 to 1.21 Å. At a charge of 0, with one unpaired electron and 79% of the atoms' spin on two N, it has 2 N at 1.20 to 1.25 Å, where N had 2 N at 1.14 to 1.21 Å.", "At a charge of 0, HSE06 leaves a force of 0.7 eV/Å, net of any in the perfect cell, on an atom, so that state might gain up to some tenths of an eV by relaxing.", "HSE06 often makes so wide a gap too narrow, by a few tenths of an eV or, in the widest, by over 2 eV, so levels may lie further from one edge or both than is given, and one just inside the true gap may be missed."]}, "run_times": {"this_property": ["Our DFT code, r²SCAN single point, 2 runs (28 atoms): 15 s (28 k-points) and 26 s (120 k-points) on 4 vCPUs (Intel Xeon).", "Our DFT code, r²SCAN single point with band energies, 2 runs (28 atoms): 10 s (48 k-points, bands at 4 k-points) and 17 s (28 k-points, bands at 75 k-points) on 16 vCPUs.", "Our DFT code, r²SCAN single point with band energies, 2 runs (28 atoms, 28 k-points): 17 s (bands at 36 k-points) and 17 s (bands at 10 k-points) on 4 vCPUs (Intel Xeon 6975P-C).", "Our DFT code, HSE06 single point with band energies (28 atoms, 18 k-points, bands at 5 k-points): 2.5 min on 16 vCPUs (AMD EPYC).", "Our DFT code, r²SCAN DFPT Γ-point phonons, permittivity and Born charges with their ground state (28 atoms, 28 k-points, further k-points of its own for the field's response): 2.4 min on 4 vCPUs (AMD EPYC 9R45).", "pydefect, finite-size charge corrections, 9 runs: 2 to 3 s each on 4 vCPUs, summing to 22 s.", "Its runs, timed or not, include those on the perfect crystal, and the semilocal search for the defect's structures."]}}